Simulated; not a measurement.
{"formula": "Zn4GaAl5", "space_group": "C2/m", "property": "electric field gradients and quadrupole couplings", "method": {"name": "r²SCAN", "program": "dft", "known_error": "In our tests on 74 crystals, 83 quadrupole couplings of various elements lay typically 10% from the measured ones, and within 25% four times in five, though small ones can be far off."}, "notes": ["The gradients are for atoms at rest. Vzz is the tensor's principal value of largest size. A coupling is the size of eQVzz/h, for the isotope's tabulated quadrupole moment Q (Stone, IAEA, INDC(NDS)-0833, 2021). A site's number counts its element's sites in the structure's order."], "caution": "Some of these results are doubtful; see the notes after them.", "values": {"sites": {"Zn1": {"Vzz_1e21_V_per_m2": -1.55, "asymmetry": 0.06, "isotope": "67Zn", "quadrupole_coupling_size_MHz": 4.58, "highest_NQR_line_MHz": 1.37}, "Zn2": {"Vzz_1e21_V_per_m2": -2.1, "asymmetry": 0.32, "isotope": "67Zn", "quadrupole_coupling_size_MHz": 6.18, "highest_NQR_line_MHz": 1.82}, "Ga": {"Vzz_1e21_V_per_m2": -1.35, "asymmetry": 0.37, "isotope": "69Ga", "quadrupole_coupling_size_MHz": 5.57, "highest_NQR_line_MHz": 2.85}, "Al1": {"Vzz_1e21_V_per_m2": -1.95, "asymmetry": 0.15, "Vzz_axis": "towards a neighbouring Al", "isotope": "27Al", "quadrupole_coupling_size_MHz": 6.91, "highest_NQR_line_MHz": 2.06}, "Al2": {"Vzz_1e21_V_per_m2": -1.87, "asymmetry": 0.07, "Vzz_axis": "towards a neighbouring Al", "isotope": "27Al", "quadrupole_coupling_size_MHz": 6.63, "highest_NQR_line_MHz": 1.99}, "Al3": {"Vzz_1e21_V_per_m2": -1.77, "asymmetry": 0.02, "Vzz_axis": "towards a neighbouring Al", "isotope": "27Al", "quadrupole_coupling_size_MHz": 6.29, "highest_NQR_line_MHz": 1.89}}}, "structure": {"cell": {"a": 7.134, "b": 4.9, "c": 9.494, "beta": 105.93}, "sites": [["Zn", "4i", 0.198, 0, 0.7949], ["Zn", "4i", 0.4016, 0, 0.6003], ["Ga", "2a", 0, 0, 0], ["Al", "2c", 0, 0, 0.5], ["Al", "4i", 0.2024, 0, 0.302], ["Al", "4i", 0.4034, 0, 0.1023]], "relaxed_in": "r²SCAN", "starting_structure": "a calculated one from the Alexandria database"}, "ground_state": {"method": "r²SCAN", "program": "dft", "energy_above_hull_meV_per_atom": 129, "magnetic_order": "none"}, "notes_on_the_results": {"notes": ["By Löwdin's projections, Al1's p orbital along the axis of Vzz holds 0.88 electrons, and the two across it 0.89 each on average; Al2's p orbital along the axis of Vzz holds 0.86 electrons, and the two across it 0.85 each on average; Al3's p orbital along the axis of Vzz holds 0.79 electrons, and the two across it 0.77 each on average. These counts move charge from anions to cations, so they compare only between sites with like neighbours, and to about 0.03 electron. In our tests an imbalance of under 0.2 electron followed the gradient poorly.", "At Zn1, Zn2 and Ga, a coarser mesh of k-points may change the gradient by up to a quarter, or by 0.04 × 10²¹ V/m² where it is small."]}, "run_times": {"this_property": ["r²SCAN single point with electric field gradients, 2 runs (10 atoms): 17 s (2,592 k-points) and 25 s (1,296 k-points) on 16 vCPUs.", "r²SCAN single point (10 atoms, 605 k-points): 19 s on 16 vCPUs (Intel Xeon).", "Together these used 16 vCPU-minutes."]}}